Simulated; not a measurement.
{"formula": "Na4NpSe5", "space_group": "I4/m", "property": "relaxed structure and formation energy", "method": {"name": "r²SCAN+rVV10", "program": "dft", "known_error": "On compounds of Pa to Cm in our tests, with or without rVV10, it missed over 50 measured formation enthalpies by 0.07 to 0.08 eV per atom and 147 volumes by 2.2% on average. Its competing phases and elements may have used any of our builds."}, "notes": ["A learned potential took the relaxation's first steps, and DFT finished it. No distortion of lower symmetry was looked for, except any that an order of spins or orbitals brings, so the crystal may be unstable against one.", "The values with spin–orbit coupling rest on a further run, with no atom moved and the spins started along c. All the others leave it out. With Pa to Cm we haven't tested the coupling's effect on the formation energy against measurement, and it can differ much between functionals and between programs.", "In our tests the cohesive energies of Th to Cm missed by up to 1 eV per atom.", "A label such as Se1 counts that element's sites, in the structure's order.", "The formation energy is relative to bcc Na, α-Np and trigonal Se.", "Our list of phases has no other structure of this formula, so none was compared.", "A partly filled 5f shell has several states in r²SCAN, and a calculation can end in one that is up to 0.1 eV per atom above the lowest, with another gap and another ranking of the magnetic orders.", "The moments on neptunium are the spins alone, without the orbital moment, which opposes the spin and is usually as large or larger. The real moments on neptunium, and their order, may be quite different, or they may vanish.", "Neptunium has no stable isotope, so this crystal is radioactive.", "Its band edges weren't searched for again with spin–orbit coupling, so its gap with that may be too wide. Its two gaps alone don't show whether spin–orbit coupling has inverted the bands.", "r²SCAN+rVV10 can choose the wrong magnetic order, or give one to a crystal that really has none."], "structure": {"cell": {"a": 9.266, "c": 5.742}, "sites": [["Na", "8h", 0.1983, 0.402, 0], ["Np", "2a", 0, 0, 0], ["Se", "2b", 0, 0, 0.5], ["Se", "8h", 0.0874, 0.7266, 0]], "relaxed_in": "r²SCAN+rVV10", "before_relaxation": {"source": "a calculated one, made by putting other elements into a structure from the Materials Project or the Crystallography Open Database and relaxing it with the learned potential PET-OMat", "space_group": "I4/m", "cell": {"a": 9.451, "c": 5.817}, "sites": [["Na", "8h", 0.2011, 0.4002, 0], ["Np", "2a", 0, 0, 0], ["Se", "2b", 0, 0, 0.5], ["Se", "8h", 0.0833, 0.7303, 0]]}}, "values": {"formation_energy_eV_per_atom": -1.232, "energy_above_hull_meV_per_atom": 100, "cohesive_energy_eV_per_atom": 3.53, "band_gap_eV": 0.32, "gap_is_direct": false, "least_direct_gap_eV": 0.36, "density_g_per_cm3": 4.88, "volume_Å3_per_atom": 24.65, "magnetic_order": "antiferromagnetic", "kind_of_order_is_decided_in_this_method": true, "net_moment_μB_per_formula_unit": 0.0, "formation_energy_with_spin_orbit_eV_per_atom": -1.245, "band_gap_with_spin_orbit_eV": 0.29, "dimensions_of_bonding": 3, "is_polar": false, "nearest_neighbours_Å": {"Np–Se": 2.66, "Na–Se": 2.88}, "neighbours": {"Na": "6 Se at 2.88 to 3.18 Å [NaSe₆ octahedron, uneven bonds, angles 79 to 96°]", "Np": "6 Se (4 at 2.66 and 2 at 2.87 Å) [NpSe₆ octahedron]", "Se1": "2 Np at 2.87 Å and 4 Na at 2.94 Å", "Se2": "1 Np at 2.66 Å and 5 Na at 2.88 to 3.18 Å"}, "lowest_mixture_of_other_formulas": [{"formula": "Na2NpSe3", "space_group": "C2/m", "share_of_atoms": 0.6, "formation_energy_eV_per_atom": -1.562, "structure_is_from": "Alexandria"}, {"formula": "Na2Se2", "space_group": "P6_3/mmc", "share_of_atoms": 0.4, "formation_energy_eV_per_atom": -0.987, "structure_is_from": "the Materials Project"}], "energy_above_that_mixture_meV_per_atom": 100}, "notes_on_the_results": {"notes": ["The hull is built from a list of measured and predicted phases of these elements, in the same method. Most of those were relaxed by a learned potential and then loosely by DFT, which in a few left the potential's cell as it was. Where a further search of such a phase's structure and magnetic order ended lower and lowers the hull, that result counts.", "Through its 6 Se, Na shares edges with 9 Na and 3 Np, and corners with 5 Na (Na–Se–Na 169 to 180°) and 1 Np. Through its 6 Se, Np shares edges with 12 Na, and corners with 4 Na and 2 Np (Np–Se–Np 180°).", "Its gap is called direct or indirect in the zone of the magnetic cell, which is twice as large as the crystal's primitive cell and folds its bands. r²SCAN puts the filled 5f levels of neptunium too high and the empty ones too low, so the real gap may be much wider than r²SCAN's."]}, "run_times": {"relaxation_and_ground_state": ["The learned potential PET-OMat, first guess at the structure, which DFT may not use (10 atoms): 12 s on 4 vCPUs (AMD EPYC).", "r²SCAN+rVV10 single point, 3 runs (10 atoms): from 64 s (180 k-points, light settings) to 98 s (45 k-points, spin-polarised) on 4 vCPUs (Intel Xeon), summing to 4.1 min.", "r²SCAN+rVV10 single point, 14 runs (spin-polarised): from 22 s (10 atoms, 45 k-points) to 4.9 min (40 atoms, 64 k-points, light settings) on 16 vCPUs, summing to 26 min.", "r²SCAN+rVV10 single point, 2 runs (spin-polarised): 12 min (20 atoms, 96 k-points) and 42 min (40 atoms, 48 k-points) on 32 vCPUs (Intel Xeon).", "r²SCAN+rVV10 relaxation, 4 runs (spin-polarised): from 62 s (10 atoms, 81 k-points, 6 steps) to 26 min (40 atoms, 24 k-points, 8 steps) on 16 vCPUs, summing to 34 min.", "r²SCAN+rVV10 single point with band energies, 4 runs (20 atoms, spin-polarised): from 68 s (36 k-points, bands at 14 k-points) to 4.8 min (96 k-points, bands at 190 k-points) on 16 vCPUs (Intel Xeon), summing to 10 min.", "r²SCAN+rVV10+SOC single point with band energies (20 atoms, 36 k-points, bands at 14 k-points): 10 min on 16 vCPUs (Intel Xeon).", "Together these used 51 vCPU-hours."]}}